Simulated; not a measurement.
{"formula": "SbF5", "space_group": "C2/c", "property": "Bader charges", "method": {"name": "r²SCAN+rVV10, with Bader's analysis of the density", "program": "our DFT code", "known_error": "In our tests on over 100 crystals, our DFT code's and VASP's mean charges of an element differed by 0.01 e in the median, and by about 0.3 e at most, in perchlorates, where our DFT code's match a calculation with all the electrons."}, "notes": ["Sites are numbered by element in the order of the structure's list, and are given only where an element's atoms differ by 0.05 e or more.", "A Bader charge is not an oxidation state: in a salt it's usually smaller, and in an alloy it also counts how the atoms share the space.", "Our own script averages the atoms' charges, and gives any maximum of the density on a bond between two like atoms of a non-metal or metalloid to those atoms.", "The values leave out spin–orbit coupling.", "The remaining notes are on the crystal's structure and ground state.", "The gap of a halide in r²SCAN+rVV10 is typically 25 to 35% too narrow, by our tests."], "structure": {"cell": {"a": 5.103, "b": 9.322, "c": 7.251, "beta": 106.2}, "sites": [["Sb", "4c", 0.25, 0.25, 0], ["F", "4e", 0, 0.6739, 0.25], ["F", "8f", 0.039, 0.1511, 0.4509], ["F", "8f", 0.1766, 0.4072, 0.1342]], "relaxed_in": "r²SCAN+rVV10", "starting_structure": "a calculated one from the Alexandria database"}, "values": {"mean_charges_e": {"Sb": 3.38, "F": -0.68}, "charges_of_unlike_sites_e": {"F1": -0.73, "F2": -0.66, "F3": -0.66}, "mean_basin_volumes_Å3": {"Sb": 8.5, "F": 14.9}}, "ground_state": {"method": "r²SCAN+rVV10", "program": "our DFT code", "energy_above_hull_meV_per_atom": 10, "magnetic_order": "none"}, "notes_on_the_results": {"notes": ["The remaining notes are on the crystal's structure and ground state.", "The crystal's relaxation began in space group P2_1/c with 24 atoms in the primitive cell, and ended within 0.03 Å of the higher symmetry of space group C2/c.", "The crystal lies 10 meV per atom above another structure of this formula, one built by analogy with a form of BiF₅, in space group I4/m."]}, "run_times": {"this_property": ["Our DFT code, r²SCAN+rVV10 single point with Bader charges (12 atoms, 245 k-points): 8 s on 16 vCPUs (AMD EPYC)."]}}